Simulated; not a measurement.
{"formula": "InSbS3", "space_group": "Pnma", "property": "orbital make-up of the electronic states", "method": {"name": "r²SCAN+rVV10, with Löwdin's projections of the states", "program": "our DFT code", "known_error": "In our tests on 61 crystals, our DFT code and VASP agreed within 0.05 eV on a centre and 1 point on a share nine times in ten, but another choice of orbitals often changes a share by 10 to 60% of itself, and typically moves a centre by 0.1 eV, or by 0.3 for an early metal's d and 0.7 for a metal's p."}, "notes": ["Our DFT code projects the states on free atoms' orbitals, made orthogonal by Löwdin's method, and our own script averages over energy, so counts and shares are approximate.", "A shell's centre is the mean energy of the middle 80% of its filled states, over all its element's atoms, and its marks are the means around their 10% and 90% points. Its count includes its share of the bonds, so a formally empty shell has one too.", "Energies are from the valence-band top, and states are counted down to −17 eV. A shell may have gaps between its marks, so its centre is a mean and needn't be a level. Weight in a distant band can pull a mark far out, and the centre too.", "The shares of the highest filled and the lowest empty state are means over any states that are degenerate with them. Those within 0.3 eV can differ, since a flatter band nearby can outweigh that state.", "The rest of the states lies in shells that aren't named, such as most elements' outer s, or in no orbital, as between the atoms.", "These states are calculated without spin–orbit coupling, which would split In 5p and Sb 5p.", "The remaining notes are on the crystal's structure and ground state.", "The gap in r²SCAN+rVV10 is typically 20 to 30% too narrow, by our tests."], "caution": "The crystal's structure or ground state is in some doubt; see the notes after the results.", "values": {"filled_shells": {"In 5s": {"electrons_per_atom": 0.9, "centre_eV": -5.86, "lower_mark_eV": -12.8, "upper_mark_eV": -3.2}, "In 5p": {"electrons_per_atom": 1.6, "centre_eV": null, "lower_mark_eV": null, "upper_mark_eV": -1.4}, "Sb 5s": {"electrons_per_atom": 1.9, "centre_eV": -7.92, "lower_mark_eV": -13.1, "upper_mark_eV": -1.2}, "Sb 5p": {"electrons_per_atom": 2.4, "centre_eV": null, "lower_mark_eV": null, "upper_mark_eV": -1.3}, "S 3p": {"electrons_per_atom": 4.6, "centre_eV": -2.28, "lower_mark_eV": -5.3, "upper_mark_eV": -0.4}}, "shares_within_0.3_eV_of_the_valence_band_top_percent": {"S 3p": 86, "Sb 5s": 7, "Sb 5p": 4, "In 5p": 1, "the rest": 2}, "shares_within_0.3_eV_of_the_conduction_band_bottom_percent": {"Sb 5p": 49, "S 3p": 23, "In 5s": 7, "Sb 5s": 4, "In 5p": 1, "the rest": 16}, "shares_of_the_highest_filled_state_percent": {"S 3p": 83, "Sb 5s": 10, "Sb 5p": 5, "the rest": 2}, "shares_of_the_lowest_empty_state_percent": {"Sb 5p": 52, "S 3p": 23, "In 5s": 5, "Sb 5s": 5, "the rest": 15}}, "structure": {"cell": {"a": 9.325, "b": 3.824, "c": 13.277}, "sites": [["In", "4c", 0.1526, 0.25, 0.0438], ["Sb", "4c", 0.0268, 0.25, 0.6505], ["S", "4c", 0.001, 0.25, 0.8833], ["S", "4c", 0.1587, 0.25, 0.484], ["S", "4c", 0.3095, 0.25, 0.2082]], "relaxed_in": "r²SCAN+rVV10", "starting_structure": "a calculated one from the Materials Project"}, "ground_state": {"method": "r²SCAN+rVV10", "program": "our DFT code", "energy_above_hull_meV_per_atom": 0, "magnetic_order": "none"}, "notes_on_the_results": {"notes": ["Part of In 5p lies far down, among the s bands, which pull its lower mark down to −13.2 eV, and can pull its centre too, which comes out at −6.16 eV, so neither is given as a value.", "Part of Sb 5p lies far down, among the s bands, which pull its lower mark down to −11.4 eV, and can pull its centre too, which comes out at −3.98 eV, so neither is given as a value.", "The remaining notes are on the crystal's structure and ground state.", "Learned potentials relaxed some other structures of this formula and put them higher, and DFT didn't calculate them, so one may still be lower."]}, "run_times": {"this_property": ["Our DFT code, r²SCAN+rVV10 single point with density of states (20 atoms, 63 k-points, 450-point k-mesh for the density of states): 47 s on 16 vCPUs (AMD EPYC)."]}}